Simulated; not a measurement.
{"formula": "Sr6Cu2In", "space_group": "Immm", "property": "electric field gradients and quadrupole couplings", "method": {"name": "r²SCAN", "program": "dft", "known_error": "These runs use the DFT code's usual PAW data, as the ground state did."}, "notes": ["The gradients are for atoms at rest. Vzz is the tensor's principal value of largest size. A coupling is the size of eQVzz/h, for the isotope's tabulated quadrupole moment Q (Stone, IAEA, INDC(NDS)-0833, 2021). A site's number counts its element's sites in the structure's order.", "Spin–orbit coupling is left out, which can move the gradients at and beside In. In our tests it moved some heavy elements' by next to nothing, and Bi's in Bi₂Se₃ by over half.", "The gradients are those of the magnetic state, whose order, uneven filling of the orbitals or slight distortion can give a site a gradient or an asymmetry that the structure's symmetry forbids. Where it makes a site's atoms differ, the largest is given. An NQR line leaves out the hyperfine field of that order, which would split it."], "caution": "The crystal's structure or ground state is in some doubt; see the notes after the results.", "values": {"sites": {"Sr1": {"Vzz_1e21_V_per_m2": 3.65, "asymmetry": 0.31, "isotope": "87Sr", "quadrupole_coupling_size_MHz": 26.9, "highest_NQR_line_MHz": 4.45}, "Sr2": {"Vzz_1e21_V_per_m2": -2.78, "asymmetry": 0.3, "isotope": "87Sr", "quadrupole_coupling_size_MHz": 20.5, "highest_NQR_line_MHz": 3.39}, "Sr3": {"Vzz_1e21_V_per_m2": 2.24, "asymmetry": 0.59, "isotope": "87Sr", "quadrupole_coupling_size_MHz": 16.5, "highest_NQR_line_MHz": 2.68}, "Cu1": {"Vzz_1e21_V_per_m2": -3.88, "asymmetry": 0.21, "Vzz_axis": "along b (towards a neighbouring Cu)", "isotope": "63Cu", "quadrupole_coupling_size_MHz": 20.6, "highest_NQR_line_MHz": 10.4}, "Cu2": {"Vzz_1e21_V_per_m2": 2.81, "asymmetry": 0.1, "Vzz_axis": "along a", "isotope": "63Cu", "quadrupole_coupling_size_MHz": 15.0, "highest_NQR_line_MHz": 7.5}, "In1": {"Vzz_1e21_V_per_m2": -6.83, "asymmetry": 0.16, "isotope": "115In", "quadrupole_coupling_size_MHz": 127, "highest_NQR_line_MHz": 21.2}, "In2": {"Vzz_1e21_V_per_m2": 7.49, "asymmetry": 0.49, "isotope": "115In", "quadrupole_coupling_size_MHz": 140, "highest_NQR_line_MHz": 22.9}}}, "structure": {"cell": {"a": 10.451, "b": 11.037, "c": 11.485}, "sites": [["Sr", "8l", 0, 0.306, 0.2349], ["Sr", "8m", 0.1988, 0, 0.1749], ["Sr", "8n", 0.2857, 0.3177, 0], ["Cu", "4g", 0, 0.1146, 0], ["Cu", "4i", 0, 0, 0.3944], ["In", "2b", 0, 0.5, 0.5], ["In", "2d", 0.5, 0, 0.5]], "relaxed_in": "r²SCAN", "starting_structure": "a calculated one from the Alexandria database"}, "ground_state": {"method": "r²SCAN", "program": "dft", "energy_above_hull_meV_per_atom": 62, "magnetic_order": "ferromagnetic", "kind_of_order_is_decided_in_this_method": false}, "notes_on_the_results": {"notes": ["By Löwdin's projections in the DFT code, Cu1's d orbitals hold 9.79 electrons, and dxy + dx²−y² − (dxz + dyz)/2 − dz² is 0.00, with z along the axis of Vzz; Cu2's d orbitals hold 9.79 electrons, and dxy + dx²−y² − (dxz + dyz)/2 − dz² is 0.00, with z along the axis of Vzz. These counts move charge from anions to cations, so they compare only between sites with like neighbours, and to about 0.03 electron. A positive imbalance makes Vzz more positive, but uneven p orbitals, which aren't counted, often outweigh it.", "At Sr1, Sr2, Sr3, In1 and In2, a coarser mesh of k-points may change the gradient by up to a quarter, or by 0.04 × 10²¹ V/m² where it is small.", "The remaining notes are on the crystal's structure and ground state.", "The magnetic order is undecided, since no order with opposed spins was tried. DFT often gives a metal weak moments that the real one lacks, so this one's may not be real."]}, "run_times": {"this_property": ["r²SCAN single point with electric field gradients (18 atoms, 288 k-points, spin-polarised): 5.9 min on 16 vCPUs (Intel Xeon).", "r²SCAN single point with electric field gradients on a coarser k-mesh as a check (18 atoms, 192 k-points, spin-polarised): 5.8 min on 16 vCPUs (Intel Xeon).", "r²SCAN single point, 2 runs (18 atoms, 192 k-points, spin-polarised): 2.3 to 9.8 min each on 16 vCPUs.", "Together these used 6.4 vCPU-hours."]}}